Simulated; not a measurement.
{"formula": "AgAlGe2O6", "space_group": "C2/c", "property": "large polarons", "method": {"name": "r²SCAN, by Fröhlich's model and Feynman's solution of it, from the band masses, the Born charges and the vibrations at Γ", "program": "dft", "known_error": "In our tests on six simple semiconductors and halides, the electrons' coupling lay within 20% of the value that follows from measurements in five (listed by Devreese, arXiv:cond-mat/0004497) and was half of it in CuCl (whose measured phonon we took from memory), and holes, edges of d or f bands and compounds of Pb, Bi or Po weren't tested."}, "notes": ["Masses are in electron masses, at the polar phonons' energy from each band edge, and α is the Fröhlich coupling. The model leaves out short-range forces, which can trap a carrier whatever its α.", "Here k is in the reciprocal vectors of the cell that is given.", "The remaining notes are on the crystal's structure and ground state.", "r²SCAN puts Cu's and Ag's filled d levels too high, so such a compound's gap is typically 0.8 to 1.5 eV too narrow, and can close."], "caution": "Some of these results are doubtful; see the notes after them.", "structure": {"cell": {"a": 9.997, "b": 10.932, "c": 5.432, "beta": 112.04}, "sites": [["Ag", "4e", 0, 0.0978, 0.25], ["Al", "4e", 0, 0.7855, 0.25], ["Ge", "8f", 0.1907, 0.417, 0.1875], ["O", "8f", 0.0928, 0.2894, 0.045], ["O", "8f", 0.1233, 0.1125, 0.6932], ["O", "8f", 0.1537, 0.4577, 0.4688]], "relaxed_in": "r²SCAN", "starting_structure": "a calculated one from the Alexandria database"}, "values": {"electron_frohlich_coupling": 2.2, "electron_polaron_binding_meV": 113, "electron_polaron_mass_m_e": 0.63, "hole_frohlich_coupling": 6.8, "hole_polaron_binding_meV": null, "hole_polaron_mass_m_e": null, "mean_longitudinal_polar_phonon_meV": 50}, "ground_state": {"method": "r²SCAN", "program": "dft", "energy_above_hull_meV_per_atom": 75, "magnetic_order": "none"}, "notes_on_the_results": {"notes": ["ε∞ is 3.09 and ε₀ is 7.50, and 1/ε∞ − 1/ε₀, as a mean over directions, is 0.189. The longitudinal polar modes that screen most lie between 10 and 126 meV. One mean stands for them only roughly.", "Electrons, at Γ: the conductivity mass is 0.41, and α uses ⟨√m⟩² = 0.41. Summed over the polar modes, α is 2.20, and with a mean phonon of 50 meV the length √(ħ/2mω) is 13.6 Å. The polaron is bound by 113 meV, and its mass is 0.63.", "Holes, at the zone-boundary point k = (0, 1, 0): the conductivity mass is 3.8, and α uses ⟨√m⟩² = 3.9. Summed over the polar modes, α is 6.80, and with a mean phonon of 50 meV the length √(ħ/2mω) is 4.4 Å. The polaron is bound by 391 meV, and its mass is 58. The polaron's binding and mass count as no value, since so strongly coupled a carrier may well trap itself and hop, which a large polaron's model doesn't describe."]}, "run_times": {"this_property": ["r²SCAN DFPT Γ-point phonons, permittivity and Born charges with their ground state (20 atoms, 60 k-points, further k-points of its own for the field's response): 91 s on 16 vCPUs (AMD EPYC).", "r²SCAN single point with band energies, 2 runs (20 atoms, 36 k-points, bands at 105 k-points): 15 s each on 16 vCPUs (Intel Xeon).", "Together these used 32 vCPU-minutes."]}}